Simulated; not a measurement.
{"title": "H₂O breaking the Si–Si back bond of (*Si)₂(*SiH)SiH, with a second H₂O as the proton's relay, on Si(100)-(2×1), with one H on each dimer atom", "sort": "cleavage of a back bond", "process": "chemical etching, by neutral molecules or atoms in a vacuum, with no ions, light or solvent", "equation": "(*Si)₂(*SiH)SiH + H₂O(g) + H₂O(g) → (*Si)(*SiH)SiH(OH) + *SiH + H₂O(g)", "notation": "A star marks an atom that is bound to the rest of the solid, a dot a dangling bond, and (g) one molecule or atom in the gas.", "surface": "Si(100)-(2×1), with one H on each dimer atom.", "molecules": ["H₂O, water"], "series": [{"series": "A molecule breaks one of a surface atom's bonds (the proton's relay: H₂O; the surface: Si(100)-(2×1), with one H on each dimer atom; the site: 1; the bond: to *Si (a back bond); the atom's end groups: H; the atom's bonds to the solid: 3)", "what_changes": "the etchant", "here": "H₂O"}, {"series": "A molecule breaks one of a surface atom's bonds (the etchant: H₂O; the surface: Si(100)-(2×1), with one H on each dimer atom; the site: 1; the bond: to *Si (a back bond); the atom's end groups: H; the atom's bonds to the solid: 3)", "what_changes": "the proton's relay", "here": "H₂O"}, {"series": "A molecule breaks one of a surface atom's bonds (the etchant: H₂O; the proton's relay: H₂O; the surface: Si(100)-(2×1), with one H on each dimer atom; the site: 1; the atom's end groups: H; the atom's bonds to the solid: 3; the kind of bond: one to the solid)", "what_changes": "the bond", "here": "to *Si (a back bond)"}, {"series": "A molecule breaks one of a surface atom's bonds (the etchant: H₂O; the proton's relay: H₂O; the surface: Si(100)-(2×1), with one H on each dimer atom; the site: 1; the bond: to *Si (a back bond); the atom's bonds to the solid: 3)", "what_changes": "the atom's end groups", "here": "H"}, {"series": "A molecule breaks one of a surface atom's bonds (the etchant: H₂O; the proton's relay: H₂O; the atom's end groups: H; the atom's bonds to the solid: 3; the kind of bond: one to the solid)", "what_changes": "the surface and its site, and where an atom has unlike bonds the one that breaks", "here": "Si(100)-(2×1), with one H on each dimer atom; site 1; (*Si)₂(*SiH)SiH; bond to *Si (a back bond)"}], "method": {"slab": "The slab was cut from the bulk crystal, with 7 atomic layers and an H-capped back. The lowest 2 layers and their H are held. For this record DFT relaxed all but the 32 held atoms of the slab's 80 (Si₅₆H₂₄), in a periodic cell of 10.87 by 10.87 Å at 90° (1.18 nm²) that is 25 Å high.", "dft": "Plane-wave PAW DFT, with a cutoff of 540 eV (around which the plane waves fade out), a 2×2 mesh of k-points shifted from Γ by 0.5 and 0.5 of a step, Gaussian smearing of 0.01 eV and a dipole correction. Each gas is one molecule in a box, at the same cutoff. Structures were converged on r²SCAN+rVV10's own forces, to 0.03 eV/Å unless a doubt says otherwise, by our optimiser, in which a learned potential only chooses the next point. Each energy is then a single point with a search for lower electronic states, magnetic ones included. The values in HSE06-D3(BJ), rev-vdW-DF2, RPBE and ωB97M-V are such single points on r²SCAN+rVV10's structures, and not those methods' own minima or saddles. RPBE has no dispersion term, so can put a state that dispersion binds, as it does a large adsorbed molecule, far too high.", "search": "Paths were searched with the potential PET-MAD (PET-MAD-S 1.6, learned from r²SCAN without spin), with D3(BJ) added. From 2 choices of reacting atoms it relaxed 179 poses with the bonds half made, tried to climb from 26 of them to saddles, and drove the bonds from 16 other starts, and found 40 paths, repeats included. 5 of the lowest paths were then tried in DFT. The record gives one that runs downhill from the gas if there is one, and otherwise the lowest, preferring those without side reactions. Each saddle has a negative curvature in DFT, and was followed down on both sides. A lower path, or another reaction altogether, may exist. Any barrier between the gas and the path's start wasn't searched for in DFT. Beside those counts, a second search from 40 new starts, with another learned potential, offered DFT two further paths.", "clusters": "A value “on a cluster” is the slab's in ωB97M-V, plus the named method's less ωB97M-V's on H20O2Si9, which is cut from each structure around the reacting atoms, with H on its 12 cut bonds. A gas is its own cluster. Those runs are the DFT code's, all-electron and scalar-relativistic, with the functionals in x2c-TZVPPall with added diffuse functions, and with no counterpoise correction. CCSD(T) is on restricted Hartree–Fock orbitals, with a frozen core and frozen natural orbitals, in x2c-TZVPPall, and MP2 adds the step to x2c-QZVPPall with diffuse functions, without extrapolating. Whatever the cluster leaves out, such as most of a molecule's binding by dispersion, stays the hybrid's. As a test of the cut, the change from r²SCAN+rVV10 to ωB97M-V in the barrier differs by 0.04 eV between cluster and slab, or 3% of that value. The lowest product has a cluster of its own, around its reacting atoms and any other changed bonds, which is cut from the surface before the step too. No test of that cut is given.", "zero_point_terms": "They are harmonic, from the vibrations of 16 atoms at and around the reacting bonds, with all the others held.", "warnings": "The optimiser's points go through the program's interface for dynamics, which can warn of a trajectory's energy whenever the search jumps to an unrelated structure. A real change of electronic state at a given structure shows against its single point, and is then listed as a doubt."}, "known_errors": ["Where 17 saddles from the same search were set against experiments, mostly for small molecules on silicon and metals, r²SCAN+rVV10's energy from the gas was off by 0.38 eV on average (70% of their mean size), and too low in 16. Against seven measured activation energies of eliminations from silanes, halodisilanes and germanes in the gas, r²SCAN+rVV10 with zero-point terms was off by 0.18 eV on average (8%), and missed our mark on the changes between like reactions (0.28 eV off, or about 100% of their mean size). On those molecules ωB97M-V (7%) and CCSD(T) (5%) met our marks. The highest step of one atom's removal didn't predict the measured activation energies of eight whole etches of Si and SiO₂, and missed our mark. Three of those, all by halogens or their atoms, had a stage for which no path to a stable product was found, and the other five were off by 0.8 eV on average (about 80%).", "In a random 44 steps with a whole barrier, a harder search from another seed moved that by a mean 0.04 eV (3%), and lowered no highest saddle by over 0.05 eV, but in two it found only a barrier 0.3 or 0.5 eV (5 or 48%) higher. Of eight with a partial or stray path, it lowered one by 1.05 eV (75% of those barriers' mean). Of 11 with no barrier, it gave a saddle in one. ", "Energies are electronic ones, extrapolated to no smearing, with no zero-point, thermal or entropy terms and no spin–orbit coupling. They hold for this slab and coverage, and the slab's size wasn't varied for this case."], "doubts": ["This is the flat monohydride, whereas a wafer that was last cleaned in HF is rougher and richer in H."], "reacting_bonds": {"mechanism_searched": "The reacting Si atom gains OH, and the Si atom from which it parts gains H. The proton goes by way of a second H₂O, which takes it and gives up one of its own.", "site_and_mechanism": "by a relay", "bonds_to_form": ["Si49–O81", "O84–H82", "Si41–H85"], "bonds_to_break": ["O81–H82", "O84–H85", "Si49–Si41"]}, "outcome": "One saddle was found on the path.", "values": [{"quantity": "barrier", "definition": "The energy of the saddle less that of the adsorbed complex. The path itself starts 0.07 eV above the latter, and no barrier between those two was calculated.", "eV": {"r²SCAN+rVV10": 1.62, "CCSD(T) on a cluster": 2.02, "HSE06-D3(BJ)": 1.69, "rev-vdW-DF2": 1.54, "RPBE": 1.72, "ωB97M-V": 1.91}, "agreement": "The slab's 4 methods with dispersion span 0.37 eV, or 23% of r²SCAN+rVV10's value.", "zero_point_term_to_add_eV": {"r²SCAN+rVV10": -0.09}}, {"quantity": "saddle's energy from the gas", "definition": "The energy of the saddle less that of the reactants apart. It's negative where the saddle lies below the gas's level.", "eV": {"r²SCAN+rVV10": 0.96, "CCSD(T) on a cluster": 1.38, "HSE06-D3(BJ)": 1.1, "rev-vdW-DF2": 0.99, "RPBE": 1.85, "ωB97M-V": 1.23}, "agreement": "The slab's 4 methods with dispersion agree on the sign, and span 0.27 eV, or 28% of r²SCAN+rVV10's value. RPBE, without dispersion, has the same sign as r²SCAN+rVV10.", "zero_point_term_to_add_eV": {"r²SCAN+rVV10": 0.04}}, {"quantity": "reverse barrier", "definition": "The energy of the saddle less that of the path's end.", "eV": {"r²SCAN+rVV10": 1.43, "CCSD(T) on a cluster": 1.78, "HSE06-D3(BJ)": 1.39, "rev-vdW-DF2": 1.34, "RPBE": 1.39, "ωB97M-V": 1.76}, "agreement": "The slab's 4 methods with dispersion span 0.42 eV, or 29% of r²SCAN+rVV10's value.", "zero_point_term_to_add_eV": {"r²SCAN+rVV10": -0.05}}, {"quantity": "largest rise", "definition": "Each method's own largest rise from one state to a later one, between the reactants and the products, among the states that it calculated. In r²SCAN+rVV10 it's from the adsorbed complex to the saddle.", "eV": {"r²SCAN+rVV10": 1.62, "CCSD(T) on a cluster": 2.02, "HSE06-D3(BJ)": 1.69, "rev-vdW-DF2": 1.54, "RPBE": 1.85, "ωB97M-V": 1.91}, "agreement": "The slab's 4 methods with dispersion span 0.37 eV, or 23% of r²SCAN+rVV10's value.", "zero_point_term_to_add_eV": {"r²SCAN+rVV10": -0.09}}, {"quantity": "adsorption energy", "definition": "The energy of the adsorbed complex less that of the reactants apart. It's negative where the gas binds, before it reacts. Only places near the reacting sites were searched.", "eV": {"r²SCAN+rVV10": -0.66, "CCSD(T) on a cluster": -0.63, "HSE06-D3(BJ)": -0.59, "rev-vdW-DF2": -0.56, "RPBE": 0.13, "ωB97M-V": -0.68}, "agreement": "The slab's 4 methods with dispersion agree on the sign, and span 0.12 eV, or 18% of r²SCAN+rVV10's value. RPBE, without dispersion, has the opposite sign to r²SCAN+rVV10.", "zero_point_term_to_add_eV": {"r²SCAN+rVV10": 0.14}}, {"quantity": "reaction energy", "definition": "The energy of the products apart less that of the reactants apart. It's negative where the step releases energy. The surface after was relaxed from this path's end, and may not be in its lowest form.", "eV": {"r²SCAN+rVV10": -0.06, "CCSD(T) on a cluster": -0.01, "HSE06-D3(BJ)": 0.07, "rev-vdW-DF2": -0.01, "RPBE": 0.4, "ωB97M-V": -0.11}, "agreement": "The slab's 4 methods with dispersion disagree on the sign, and span 0.18 eV. RPBE, without dispersion, has the opposite sign to r²SCAN+rVV10.", "zero_point_term_to_add_eV": {"r²SCAN+rVV10": 0.01}}, {"quantity": "reaction energy to the lowest product found", "definition": "The same equation's energy, to the lowest product found, which was built from another form of it by exchanging the places of unlike groups on one or two atoms, and relaxed by DFT. No path to that product was calculated. This case's series take this value. Its route or site: by a relay. In it Si41 is bonded to H85, Si37, Si34 and Si50; Si49 is bonded to H73, O81, Si52 and Si48; O81 is bonded to H83 and Si49; H85 is bonded to Si41.", "eV": {"r²SCAN+rVV10": -0.14, "CCSD(T) on a cluster": -0.1, "HSE06-D3(BJ)": 0.0, "rev-vdW-DF2": -0.09, "RPBE": 0.36, "ωB97M-V": -0.2}, "agreement": "The slab's 4 methods with dispersion span 0.20 eV, or 143% of r²SCAN+rVV10's value. RPBE, without dispersion, has the opposite sign to r²SCAN+rVV10."}, {"quantity": "reaction energy before anything leaves", "definition": "The energy of the path's end less that of the reactants apart.", "eV": {"r²SCAN+rVV10": -0.47, "CCSD(T) on a cluster": -0.4, "HSE06-D3(BJ)": -0.3, "rev-vdW-DF2": -0.36, "RPBE": 0.46, "ωB97M-V": -0.52}, "agreement": "The slab's 4 methods with dispersion agree on the sign, and span 0.22 eV, or 47% of r²SCAN+rVV10's value. RPBE, without dispersion, has the opposite sign to r²SCAN+rVV10.", "zero_point_term_to_add_eV": {"r²SCAN+rVV10": 0.1}}, {"quantity": "desorption energy of what leaves", "definition": "The energy of the products apart less that of the path's end. It includes the surface's relaxation afterwards, and no barrier to it was searched for.", "eV": {"r²SCAN+rVV10": 0.4, "CCSD(T) on a cluster": 0.39, "HSE06-D3(BJ)": 0.37, "rev-vdW-DF2": 0.35, "RPBE": -0.06, "ωB97M-V": 0.41}, "agreement": "The slab's 4 methods with dispersion agree on the sign, and span 0.06 eV, or 15% of r²SCAN+rVV10's value. RPBE, without dispersion, has the opposite sign to r²SCAN+rVV10.", "zero_point_term_to_add_eV": {"r²SCAN+rVV10": -0.09}}], "rate_constants": {"about": "log₁₀ of rates in s⁻¹ over one saddle at one site, by harmonic transition-state theory. Each takes its method's energies, and r²SCAN+rVV10's quantum vibrations of the atoms that the zero-point terms cover, with those under 50 cm⁻¹ raised to that. The spread is that of the methods with dispersion. It isn't the whole error, since tunnelling, other paths, anharmonic motion and the other atoms' entropy are left out. None is given where a barrier is too low for the theory, or from a molecule that the method binds by under 3kT. They haven't been checked against measurements, and aren't rates of growth or etching.", "tables": [{"of": "From the adsorbed complex over the saddle. The molecule can desorb instead, so this doesn't rank gases by how readily they react.", "rates": [{"celsius": 25, "log10_per_second": {"r²SCAN+rVV10": -14.7, "CCSD(T) on a cluster": -21.4, "HSE06-D3(BJ)": -15.8, "rev-vdW-DF2": -13.4, "RPBE": null, "ωB97M-V": -19.7}, "spread_in_decades": 8.0}, {"celsius": 250, "log10_per_second": {"r²SCAN+rVV10": -4.1, "CCSD(T) on a cluster": -7.9, "HSE06-D3(BJ)": -4.7, "rev-vdW-DF2": -3.3, "RPBE": null, "ωB97M-V": -6.9}, "spread_in_decades": 4.6}, {"celsius": 600, "log10_per_second": {"r²SCAN+rVV10": 1.5, "CCSD(T) on a cluster": -0.8, "HSE06-D3(BJ)": 1.1, "rev-vdW-DF2": 1.9, "RPBE": null, "ωB97M-V": -0.2}, "spread_in_decades": 2.7}]}, {"of": "Backwards from the path's end over the saddle. The molecule can desorb instead, so this doesn't rank gases by how readily they react.", "rates": [{"celsius": 25, "log10_per_second": {"r²SCAN+rVV10": -11.1, "CCSD(T) on a cluster": -17.1, "HSE06-D3(BJ)": -10.5, "rev-vdW-DF2": -9.7, "RPBE": null, "ωB97M-V": -16.6}, "spread_in_decades": 7.4}, {"celsius": 250, "log10_per_second": {"r²SCAN+rVV10": -1.3, "CCSD(T) on a cluster": -4.7, "HSE06-D3(BJ)": -0.9, "rev-vdW-DF2": -0.5, "RPBE": null, "ωB97M-V": -4.4}, "spread_in_decades": 4.2}, {"celsius": 600, "log10_per_second": {"r²SCAN+rVV10": 3.9, "CCSD(T) on a cluster": 1.9, "HSE06-D3(BJ)": 4.1, "rev-vdW-DF2": 4.4, "RPBE": null, "ωB97M-V": 2.0}, "spread_in_decades": 2.5}]}]}, "notes": ["HSE06-D3(BJ)'s values are less sure, since the program warned of the saddle (dispersion reference change)."], "states": {"about": "All of these are r²SCAN+rVV10's, unless a key names another method. An atom's number is its place in the cell, and a bonded neighbour is any atom within about 1.3 times the sum of the covalent radii, which at a saddle can be a mere contact. Energies count from the surface before the step, with any arriving gas far away. An imaginary wavenumber is from DFT's curvature along a direction that the optimiser's model gave, so its size is a lower limit. Stiff vibrations are the harmonic ones above 1300 cm⁻¹, of the atoms around the reacting bonds alone. Bader's charges are left out where their basins were doubtful, and on a slab with covalent bonds between like atoms, where their signs can mislead. Löwdin's are on another scale, and are too positive by the electrons that their orbitals miss, as their mean shows. A slab's gap and edges are those of the whole thin slab at its k-points, surface states and underside included, so they aren't the material's own. Those points omit Γ, so they can overstate even the slab's gap, and serve only to compare states. Where a molecule has no bound empty level, its LUMO is a state of its box. The dipole is the whole cell's, and is positive where its positive end is on top.", "in_order": [{"state": "the surface before the step", "is": "a minimum", "lengths_Å": {"Si49–Si41": 2.36}, "stiff_vibrations_per_cm": [2154, 2158, 2162], "bonded_neighbours_Å": {"Si41": "Si37 2.35, Si50 2.36, Si49 2.36, Si34 2.38", "Si49": "H73 1.49, Si41 2.36, Si48 2.36, Si52 2.41"}, "loewdin_charges_e": {"Si41": 0.02, "Si49": 0.15, "mean of all atoms": 0.04}, "gap_eV": {"r²SCAN+rVV10": 1.69, "HSE06-D3(BJ)": 2.12}, "band_edges_from_the_vacuum_eV": {"r²SCAN+rVV10": {"highest_filled": -5.24, "lowest_empty": -3.56}, "HSE06-D3(BJ)": {"highest_filled": -5.49, "lowest_empty": -3.37}}, "dipole_e_Å": 0.04}, {"state": "the first arriving gas", "is": "a molecule of H₂O", "lengths_Å": {"O81–H82": 0.96}, "stiff_vibrations_per_cm": [1642, 3811, 3913], "bonded_neighbours_Å": {"O81": "H82 0.96, H83 0.96", "H82": "O81 0.96"}, "loewdin_charges_e": {"O81": -0.73, "H82": 0.43, "mean of all atoms": 0.04}, "homo_lumo_gap_eV": {"r²SCAN+rVV10": 7.22, "HSE06-D3(BJ)": 7.97}}, {"state": "the second arriving gas", "is": "a molecule of H₂O", "lengths_Å": {"O84–H85": 0.96}, "stiff_vibrations_per_cm": [1642, 3811, 3913], "bonded_neighbours_Å": {"O84": "H85 0.96, H86 0.96", "H85": "O84 0.96"}, "loewdin_charges_e": {"O84": -0.73, "H85": 0.43, "mean of all atoms": 0.04}, "homo_lumo_gap_eV": {"r²SCAN+rVV10": 7.22, "HSE06-D3(BJ)": 7.97}}, {"state": "the adsorbed complex", "is": "a minimum off the path, the lowest that was found with the gas whole, which may lie at another site", "energy_eV": -0.66, "lengths_Å": {"O84–H82": 2.01, "O81–H82": 0.97, "O84–H85": 0.96, "O81–Si45": 3.25, "O81–Si54": 3.33}, "bonded_neighbours_Å": {"Si45": "Si53 2.35, Si54 2.35, Si38 2.36, Si33 2.38", "Si54": "H78 1.49, Si45 2.35, Si46 2.36, Si55 2.40", "O81": "H83 0.96, H82 0.97", "H82": "O81 0.97", "O84": "H86 0.96, H85 0.96", "H85": "O84 0.96"}, "loewdin_charges_e": {"Si45": 0.06, "Si54": 0.16, "O81": -0.72, "H82": 0.41, "O84": -0.7, "H85": 0.42, "mean of all atoms": 0.04}, "gap_eV": {"r²SCAN+rVV10": 1.68, "HSE06-D3(BJ)": 2.11}, "dipole_e_Å": 0.15}, {"state": "the path's start", "is": "a minimum", "energy_eV": -0.59, "lengths_Å": {"Si49–O81": 3.31, "O84–H82": 2.01, "Si41–H85": 3.91, "O81–H82": 0.97, "O84–H85": 0.96, "Si49–Si41": 2.36}}, {"state": "the saddle", "is": "a saddle", "energy_eV": 0.96, "lengths_Å": {"Si49–O81": 1.72, "O84–H82": 1.03, "Si41–H85": 1.87, "O81–H82": 1.48, "O84–H85": 1.16, "Si49–Si41": 3.24}, "angles_deg": {"H82–O81–Si49": 123, "Si41–Si49–O81": 84, "O81–H82–O84": 154, "H85–O84–H82": 92, "O84–H85–Si41": 163, "Si49–Si41–H85": 66}, "imaginary_wavenumber_per_cm": 648, "stiff_vibrations_per_cm": [1507, 1578, 2003, 2136, 2141, 2693, 3474, 3811], "bonded_neighbours_Å": {"Si41": "H85 1.87, Si50 2.36, Si37 2.36, Si34 2.37", "Si49": "H73 1.52, O81 1.72, Si52 2.36, Si48 2.39", "O81": "H83 0.96, Si49 1.72", "H82": "O84 1.03", "O84": "H86 0.98, H82 1.03, H85 1.16", "H85": "O84 1.16, Si41 1.87"}, "loewdin_charges_e": {"Si41": -0.24, "Si49": 0.61, "O81": -0.72, "H82": 0.41, "O84": -0.54, "H85": 0.26, "mean of all atoms": 0.04}, "gap_eV": {"r²SCAN+rVV10": 1.45, "HSE06-D3(BJ)": 1.86}, "dipole_e_Å": 0.44}, {"state": "the path's end", "is": "a minimum", "energy_eV": -0.47, "lengths_Å": {"Si49–O81": 1.68, "O84–H82": 0.97, "Si41–H85": 1.49, "O81–H82": 1.83, "O84–H85": 2.99, "Si49–Si41": 3.58}, "stiff_vibrations_per_cm": [1651, 2089, 2140, 2162, 2194, 3592, 3820, 3835], "bonded_neighbours_Å": {"Si41": "H85 1.49, Si37 2.34, Si50 2.34, Si34 2.35", "Si49": "H73 1.50, O81 1.68, Si52 2.38, Si48 2.40", "O81": "H83 0.96, Si49 1.68", "H82": "O84 0.97", "O84": "H86 0.96, H82 0.97", "H85": "Si41 1.49"}, "loewdin_charges_e": {"Si41": 0.17, "Si49": 0.69, "O81": -0.74, "H82": 0.4, "O84": -0.73, "H85": -0.1, "mean of all atoms": 0.04}, "gap_eV": {"r²SCAN+rVV10": 1.77, "HSE06-D3(BJ)": 2.21}, "dipole_e_Å": 0.24}, {"state": "the surface after the step", "is": "a minimum", "lengths_Å": {"Si49–O81": 1.66, "Si41–H85": 1.48, "Si49–Si41": 3.57}, "stiff_vibrations_per_cm": [2091, 2140, 2173, 2186, 3849], "bonded_neighbours_Å": {"Si41": "H85 1.48, Si37 2.33, Si34 2.34, Si50 2.34", "Si49": "H73 1.50, O81 1.66, Si52 2.39, Si48 2.41", "O81": "H83 0.96, Si49 1.66", "H85": "Si41 1.48"}, "loewdin_charges_e": {"Si41": 0.16, "Si49": 0.72, "O81": -0.75, "H85": -0.08, "mean of all atoms": 0.04}, "gap_eV": {"r²SCAN+rVV10": 1.77, "HSE06-D3(BJ)": 2.21}, "band_edges_from_the_vacuum_eV": {"r²SCAN+rVV10": {"highest_filled": -5.0, "lowest_empty": -3.23}, "HSE06-D3(BJ)": {"highest_filled": -5.26, "lowest_empty": -3.05}}, "dipole_e_Å": 0.2}, {"state": "the leaving gas", "is": "a molecule of H₂O", "lengths_Å": {"O84–H82": 0.96}, "stiff_vibrations_per_cm": [1642, 3812, 3915], "bonded_neighbours_Å": {"H82": "O84 0.96", "O84": "H86 0.96, H82 0.96"}, "loewdin_charges_e": {"H82": 0.43, "O84": -0.73, "mean of all atoms": 0.04}, "homo_lumo_gap_eV": {"r²SCAN+rVV10": 7.22, "HSE06-D3(BJ)": 7.97}}]}, "structures": {"about": "Positions in Å of the reacting groups and the atoms that hold them, with the vacuum along +z. The minima and saddles are r²SCAN+rVV10's. The slab is periodic in its plane, so two bonded atoms may be printed a cell apart.", "the path's start": "Si34 2.73 8.15 12.49; Si37 5.43 5.45 12.26; Si41 4.15 6.73 13.77; Si48 1.44 3.99 13.69; Si49 3.20 4.92 14.95; Si50 5.96 7.67 14.96; Si52 4.91 3.23 14.96; H73 2.70 5.23 16.32; O81 5.05 5.96 17.48; H82 4.31 6.59 17.42; H83 4.69 5.22 17.99; O84 2.92 7.96 16.95; H85 3.11 8.90 16.85; H86 1.98 7.89 16.78", "the saddle": "Si34 2.78 8.17 12.44; Si37 5.35 5.42 12.31; Si41 4.06 6.71 13.81; Si48 1.45 3.96 13.82; Si49 3.09 4.15 15.53; Si50 5.93 7.66 14.89; Si52 5.11 3.05 14.98; H73 2.61 2.98 16.38; O81 3.05 5.26 16.85; H82 2.59 6.66 16.71; H83 2.87 4.79 17.67; O84 2.49 7.56 16.22; H85 2.93 7.13 15.23; H86 1.54 7.78 16.10", "the path's end": "Si34 2.71 8.22 12.42; Si37 5.42 5.43 12.23; Si41 4.19 6.85 13.63; Si48 1.44 3.94 13.85; Si49 3.02 4.13 15.64; Si50 5.95 7.65 14.96; Si52 5.05 3.05 15.00; H73 2.52 3.10 16.61; O81 3.11 5.49 16.63; H82 2.91 7.29 16.38; H83 2.98 5.27 17.56; O84 2.83 8.25 16.24; H85 3.28 5.95 14.38; H86 1.94 8.46 16.55"}, "run_times": ["search for the step's paths with the learned potential PET-MAD and D3(BJ) (86 atoms): 3,044 s on 16 vCPUs (AMD EPYC).", "starts for a second search with the learned potential PET-MAD and D3(BJ) (86 atoms): 382 s on 8 vCPUs (AMD EPYC).", "searches for saddles and their ends with a learned potential, and not DFT (86 atoms): 45 s on one shared H100.", "single points on a second search's paths with the learned potential PET-MAD and D3(BJ) (86 atoms): 52 s on 4 vCPUs (Intel Xeon).", "r²SCAN+rVV10 relaxation, with the learned potential PET-MAD choosing the steps, 7 runs (80 to 86 atoms): 29 to 59 s each on 16 vCPUs (AMD EPYC, AMD EPYC 9755).", "r²SCAN+rVV10 single point, with a search for lower electronic states, 10 runs (80 to 86 atoms): 49 to 99 s each on 16 vCPUs (AMD EPYC, AMD EPYC 9755, Intel Xeon).", "r²SCAN+rVV10 relaxation of a molecule in the DFT code, with the learned potential PET-MAD choosing the steps, 2 runs (3 atoms): 9 to 31 s each on 8 vCPUs (AMD EPYC).", "r²SCAN+rVV10 single point of a molecule in the DFT code, with a search for lower electronic states, 2 runs (3 atoms): 13 to 15 s each on 8 vCPUs (AMD EPYC).", "r²SCAN+rVV10 search for saddles and their ends in the DFT code, with the learned potential PET-MAD choosing the steps (86 atoms): 613 s on 16 vCPUs (AMD EPYC).", "rev-vdW-DF2 single point, with a search for lower electronic states, 2 runs (80 to 83 atoms): 31 to 64 s each on 16 vCPUs (AMD EPYC, AMD EPYC 9755).", "RPBE single point, with a search for lower electronic states, 2 runs (80 to 83 atoms): 22 to 46 s each on 16 vCPUs (AMD EPYC, AMD EPYC 9755).", "HSE06-D3(BJ) single point, with a search for lower electronic states (83 atoms): 14 s on one H100.", "ωB97M-V single point, with a search for lower electronic states (83 atoms): 33 s on one H100.", "rev-vdW-DF2 single point of a molecule in the DFT code, with a search for lower electronic states, 2 runs (3 atoms): 9 to 10 s each on 8 vCPUs (AMD EPYC).", "RPBE single point of a molecule in the DFT code, with a search for lower electronic states, 2 runs (3 atoms): 6 s each on 8 vCPUs (AMD EPYC).", "HSE06-D3(BJ) single point of a molecule in the DFT code, with a search for lower electronic states, 2 runs (3 atoms): 11 s each on 8 vCPUs (AMD EPYC).", "ωB97M-V single point of a molecule in the DFT code, with a search for lower electronic states, 2 runs (3 atoms): 30 to 32 s each on 8 vCPUs (AMD EPYC).", "HSE06-D3(BJ) single point, with a search for lower electronic states (80 atoms): 14 s on one H200.", "ωB97M-V single point, with a search for lower electronic states (80 atoms): 39 s on one H200.", "rev-vdW-DF2 single points on 4 structures in the DFT code, with a search for lower electronic states (86 atoms): 134 s on 16 vCPUs (AMD EPYC).", "RPBE single points on 4 structures in the DFT code, with a search for lower electronic states (86 atoms): 125 s on 16 vCPUs (AMD EPYC).", "HSE06-D3(BJ) single points on 4 structures in the DFT code, with a search for lower electronic states (86 atoms): 48 s on one H200.", "ωB97M-V single points on 4 structures in the DFT code, with a search for lower electronic states (86 atoms): 122 s on one H200.", "r²SCAN+rVV10 force constants by finite differences in the DFT code, 5 runs (80 to 86 atoms): 471 to 834 s each on 16 vCPUs (AMD EPYC, Intel Xeon).", "r²SCAN+rVV10 force constants by finite differences in the DFT code, 2 runs (3 atoms): 32 to 36 s each on 8 vCPUs (AMD EPYC).", "single points of a molecule or a capped cluster in HSE06-D3(BJ), ωB97M-V, r²SCAN+rVV10, in a triple-zeta basis, in the DFT code, 8 runs (3 to 31 atoms): 2 to 54 s each on 8 vCPUs (AMD EPYC, AMD EPYC 9755, Intel Xeon).", "CCSD(T) of a molecule or a capped cluster in a triple-zeta basis, with MP2 in a quadruple-zeta one, in the DFT code, 6 runs (25 to 31 atoms): 118 to 250 s each on 32 vCPUs (AMD EPYC, AMD EPYC 9755, Intel Xeon).", "CCSD(T) of a molecule or a capped cluster in a triple-zeta basis, with MP2 in a quadruple-zeta one, in the DFT code, 2 runs (3 atoms): 3 to 6 s each on 8 vCPUs (AMD EPYC)."]}